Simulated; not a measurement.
{"series": "The ions of M(CO)6, in the gas", "what_changes": "the central atom, M", "about": "These values are gathered from the members' own records, and the series may have further members that aren't given here. A pair of members is compared in the methods that have both. The methods disagree on it if two put it in opposite orders, each by more than any stated margin, and it's otherwise too close to tell if one is within that margin. Signs are counted likewise. A percentage is null where the mean size is within the margin. Agreement between methods doesn't show that they're right.", "quantities": [{"quantity": "the vertical ionisation energy, in eV", "methods_and_checks": ["Single points in PySCF, in a triple-zeta basis with diffuse functions (quadruple zeta for CCSD(T)), on ωB97X-D3(BJ) structures, with a shared spin–orbit shift and, unless the value is vertical, zero-point energy. A member may never have been made. The check that follows covers only the members that are marked as within it. On 24 measured vertical ionisation energies of transition metals' compounds (d⁰ and d¹⁰ halides and oxides, metallocenes and two carbonyls), ωB97M-V is off by a mean of 0.22 eV (2.3%), which passes the limit of 5% that was set beforehand, as do its trends."], "members": [{"member": "Cr(CO)6", "note": "It's within the check. ωB97M-V lies 0.31 eV outside the other functionals' range for this value, so the main value is unsure. In smaller compounds of transition metals where it did so, CCSD(T) usually lay towards the others.", "ωB97M-V": 8.28, "PBE0-D3(BJ)": 8.59, "r²SCAN-D4": 8.81, "B2GP-PLYP-D3(BJ)": 9.35}, {"member": "Mo(CO)6", "note": "It's within the check. ωB97M-V lies 0.34 eV outside the other functionals' range for this value, so the main value is unsure. In smaller compounds of transition metals where it did so, CCSD(T) usually lay towards the others.", "ωB97M-V": 8.34, "PBE0-D3(BJ)": 8.68, "r²SCAN-D4": 8.8, "B2GP-PLYP-D3(BJ)": 8.72}], "agreement": {"margin": 0.05, "all methods": {"on_each_member's_sign": {"agree": 2, "disagree": 0}, "on_each_pair's_order": {"agree": 0, "disagree": 1}}, "PBE0-D3(BJ) against ωB97M-V": {"on_each_member's_sign": {"agree": 2, "disagree": 0}, "on_each_pair's_order": {"agree": 1, "disagree": 0}, "mean_difference": 0.325, "mean_absolute_difference_as_percent_of_the_mean_size": 3.9, "mean_absolute_difference_in_changes_between_members_as_percent_of_their_mean_size": 50.0}, "r²SCAN-D4 against ωB97M-V": {"on_each_member's_sign": {"agree": 2, "disagree": 0}, "on_each_pair's_order": {"agree": 0, "disagree": 0, "too_close_to_tell": 1}, "mean_difference": 0.495, "mean_absolute_difference_as_percent_of_the_mean_size": 6.0, "mean_absolute_difference_in_changes_between_members_as_percent_of_their_mean_size": 116.7}, "B2GP-PLYP-D3(BJ) against ωB97M-V": {"on_each_member's_sign": {"agree": 2, "disagree": 0}, "on_each_pair's_order": {"agree": 0, "disagree": 1}, "mean_difference": 0.725, "mean_absolute_difference_as_percent_of_the_mean_size": 8.7, "mean_absolute_difference_in_changes_between_members_as_percent_of_their_mean_size": 1150.0}}}, {"quantity": "the adiabatic ionisation energy, in eV", "methods_and_checks": ["Single points in PySCF, in a triple-zeta basis with diffuse functions (quadruple zeta for CCSD(T)), on ωB97X-D3(BJ) structures, with a shared spin–orbit shift and, unless the value is vertical, zero-point energy. A member may never have been made. Each ion has the lowest form that any start reached. Other isomers weren't searched for, and may lie lower. The check that follows covers only the members that are marked as within it. On 23 measured adiabatic ionisation energies of transition metals' compounds (small oxides, carbonyls, Cp compounds and three monofluorides), ωB97M-V is off by a mean of 0.22 eV (2.9%), which passes the limit of 5% that was set beforehand, as do its trends."], "members": [{"member": "Cr(CO)6", "note": "It's within the check. ωB97M-V's adiabatic ionisation energy is 0.44 eV (5%) below the measured value that our check had for this molecule. Either may be at fault. ωB97M-V lies 0.53 eV outside the other functionals' range for this value, so the main value is unsure. In smaller compounds of transition metals where it did so, CCSD(T) usually lay towards the others. Its own record has more doubts.", "ωB97M-V": 7.75, "PBE0-D3(BJ)": 8.28, "r²SCAN-D4": 8.61, "B2GP-PLYP-D3(BJ)": 9.23}, {"member": "Mo(CO)6", "note": "It's within the check. ωB97M-V lies 0.46 eV outside the other functionals' range for this value, so the main value is unsure. In smaller compounds of transition metals where it did so, CCSD(T) usually lay towards the others.", "ωB97M-V": 7.96, "PBE0-D3(BJ)": 8.42, "r²SCAN-D4": 8.61, "B2GP-PLYP-D3(BJ)": 8.51}], "agreement": {"margin": 0.05, "all methods": {"on_each_member's_sign": {"agree": 2, "disagree": 0}, "on_each_pair's_order": {"agree": 0, "disagree": 1}}, "PBE0-D3(BJ) against ωB97M-V": {"on_each_member's_sign": {"agree": 2, "disagree": 0}, "on_each_pair's_order": {"agree": 1, "disagree": 0}, "mean_difference": 0.495, "mean_absolute_difference_as_percent_of_the_mean_size": 6.3, "mean_absolute_difference_in_changes_between_members_as_percent_of_their_mean_size": 33.3}, "r²SCAN-D4 against ωB97M-V": {"on_each_member's_sign": {"agree": 2, "disagree": 0}, "on_each_pair's_order": {"agree": 0, "disagree": 0, "too_close_to_tell": 1}, "mean_difference": 0.755, "mean_absolute_difference_as_percent_of_the_mean_size": 9.6, "mean_absolute_difference_in_changes_between_members_as_percent_of_their_mean_size": 100.0}, "B2GP-PLYP-D3(BJ) against ωB97M-V": {"on_each_member's_sign": {"agree": 2, "disagree": 0}, "on_each_pair's_order": {"agree": 0, "disagree": 1}, "mean_difference": 1.02, "mean_absolute_difference_as_percent_of_the_mean_size": 12.9, "mean_absolute_difference_in_changes_between_members_as_percent_of_their_mean_size": 442.9}}}, {"quantity": "the adiabatic electron affinity, in eV", "methods_and_checks": ["Single points in PySCF, in a triple-zeta basis with diffuse functions (quadruple zeta for CCSD(T)), on ωB97X-D3(BJ) structures, with a shared spin–orbit shift and, unless the value is vertical, zero-point energy. A member may never have been made. Each ion has the lowest form that any start reached. Other isomers weren't searched for, and may lie lower. The check that follows covers only the members that are marked as within it. On 36 measured adiabatic electron affinities of transition metals' compounds (mostly oxides and carbonyls, with only two halides), ωB97M-V is off by a mean of 0.20 eV (9.8%), which passes the limit of 12% that was set beforehand, as do its trends."], "members": [{"member": "Cr(CO)6", "note": "It's within the check. In the reference determinant of B2GP-PLYP-D3(BJ), Cr(CO)6⁻ is a mixture of spins (⟨S²⟩ is 0.94, against 0.75 for a pure doublet), which makes B2GP-PLYP-D3(BJ) less sure.", "ωB97M-V": 0.3, "PBE0-D3(BJ)": 0.58, "r²SCAN-D4": 0.81, "B2GP-PLYP-D3(BJ)": 0.13}, {"member": "Mo(CO)6", "note": "It's within the check.", "ωB97M-V": 0.3, "PBE0-D3(BJ)": 0.6, "r²SCAN-D4": 0.82, "B2GP-PLYP-D3(BJ)": 0.37}], "agreement": {"margin": 0.05, "all methods": {"on_each_member's_sign": {"agree": 2, "disagree": 0}, "on_each_pair's_order": {"agree": 0, "disagree": 0, "too_close_to_tell": 1}}, "PBE0-D3(BJ) against ωB97M-V": {"on_each_member's_sign": {"agree": 2, "disagree": 0}, "on_each_pair's_order": {"agree": 0, "disagree": 0, "too_close_to_tell": 1}, "mean_difference": 0.29, "mean_absolute_difference_as_percent_of_the_mean_size": 96.7, "mean_absolute_difference_in_changes_between_members_as_percent_of_their_mean_size": null}, "r²SCAN-D4 against ωB97M-V": {"on_each_member's_sign": {"agree": 2, "disagree": 0}, "on_each_pair's_order": {"agree": 0, "disagree": 0, "too_close_to_tell": 1}, "mean_difference": 0.515, "mean_absolute_difference_as_percent_of_the_mean_size": 171.7, "mean_absolute_difference_in_changes_between_members_as_percent_of_their_mean_size": null}, "B2GP-PLYP-D3(BJ) against ωB97M-V": {"on_each_member's_sign": {"agree": 2, "disagree": 0}, "on_each_pair's_order": {"agree": 0, "disagree": 0, "too_close_to_tell": 1}, "mean_difference": -0.05, "mean_absolute_difference_as_percent_of_the_mean_size": 40.0, "mean_absolute_difference_in_changes_between_members_as_percent_of_their_mean_size": null}}}, {"quantity": "the peak of the total cross section for ionisation by electrons, in Å²", "methods_and_checks": ["The binary-encounter-Bethe (BEB) model, on PySCF's Hartree–Fock orbitals with its threshold moved to DFT's ionisation energy, or on G₀W₀'s levels from ωB97X-D3(BJ). Both have core potentials beyond Ne. On 1 measured peak cross section of a transition metal's compound, BEB on Hartree–Fock's levels is off by 0.30 Å² (2.0%), but that is too few to judge."], "members": [{"member": "Cr(CO)6", "BEB on Hartree–Fock's levels": 18.6, "BEB on G₀W₀'s levels": 21.8}, {"member": "Mo(CO)6", "BEB on Hartree–Fock's levels": 20.3, "BEB on G₀W₀'s levels": 23.6}], "agreement": {"BEB on G₀W₀'s levels against BEB on Hartree–Fock's levels": {"on_each_member's_sign": {"agree": 2, "disagree": 0}, "on_each_pair's_order": {"agree": 1, "disagree": 0}, "mean_difference": 3.25, "mean_absolute_difference_as_percent_of_the_mean_size": 16.7, "mean_absolute_difference_in_changes_between_members_as_percent_of_their_mean_size": 5.9}}}, {"quantity": "the mean static electronic polarisability, in Å³", "methods_and_checks": ["ωB97M-V without its VV10 term, in PySCF, with all electrons in x2c-TZVPPall and diffuse functions. The polarisability is the electronic part alone, from the dipole in small static fields. The check that follows covers only the members that are marked as within it. On 16 measured polarisabilities (of hydrides, halides, three metallocenes and OsO4), ωB97M-V is off by a mean of 0.31 Å³ (3.6%), which passes the limit of 6% that was set beforehand, as do its trends."], "members": [{"member": "Cr(CO)6", "ωB97M-V": 18.4}, {"member": "Mo(CO)6", "ωB97M-V": 21.0}]}]}